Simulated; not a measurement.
{"formula": "K2Pb(BO3)2", "space_group": "R-3m", "property": "Bader charges", "method": {"name": "r²SCAN, with Bader's analysis of the density", "program": "our DFT code", "known_error": "In our tests on over 100 crystals, our DFT code's and VASP's mean charges of an element differed by 0.01 e in the median, and by about 0.3 e at most, in perchlorates, where our DFT code's match a calculation with all the electrons."}, "notes": ["A Bader charge is not an oxidation state: in a salt it's usually smaller, and in an alloy it also counts how the atoms share the space.", "Our own script averages the atoms' charges, and gives any maximum of the density on a bond between two like atoms of a non-metal or metalloid to those atoms.", "The values leave out spin–orbit coupling."], "values": {"mean_charges_e": {"K": 0.86, "Pb": 2.32, "B": 2.41, "O": -1.48}, "mean_basin_volumes_Å3": {"K": 17.7, "Pb": 13.3, "B": 1.7, "O": 15.5}}, "structure": {"cell": {"a": 5.296, "c": 17.942}, "sites": [["K", "6c", 0, 0, 0.2064], ["Pb", "3a", 0, 0, 0], ["B", "6c", 0, 0, 0.4039], ["O", "18h", 0.1502, 0.8498, 0.5918]], "relaxed_in": "r²SCAN", "starting_structure": "a calculated one, made by putting other elements into a structure from the Materials Project or the Crystallography Open Database and relaxing it with the learned potential PET-OMat"}, "ground_state": {"method": "r²SCAN", "program": "our DFT code", "energy_above_hull_meV_per_atom": 35, "magnetic_order": "none"}, "notes_on_the_results": {"notes": ["The remaining notes are on the crystal's structure and ground state.", "At its size, the gap in r²SCAN is typically 20 to 40% too narrow, by our tests, and can be under half the real one."]}, "run_times": {"this_property": ["Our DFT code, r²SCAN single point with Bader charges (11 atoms, 245 k-points): 19 s on 4 vCPUs (Intel Xeon)."]}}